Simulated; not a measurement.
{"formula": "Mn3Ge", "space_group": "P6_3/mmc", "property": "dilute substitutional solute", "of": {"solute": "Mo"}, "method": {"name": "r²SCAN supercell, relaxed in a fixed cell and corrected for its strain", "program": "dft", "known_error": "In pure non-magnetic metals, plain r²SCAN missed 22 measured heats of solution by 0.13 eV on average and up to 0.5, 32 changes of volume by 0.6 Å³ and up to 3.8, with transition metals' the worst, and 18 bindings with a vacancy by 0.07 eV and up to 0.2, and all three heats at saturation were 0.3 to 0.7 eV too high; no compound was checked; no magnet was checked in this functional."}, "notes": ["Those differ slightly, which adds to the error of any difference between the runs, and can by itself fail a check.", "One atom of Mo took the place of one of Mn or Ge in a ferrimagnetic supercell of 64 atoms that repeats every 10.3 Å, and the atoms were relaxed in the fixed cell. Each of three unlike sites was calculated.", "No site between the atoms was calculated. Each relaxation kept its starting symmetry, so a lower form with less would have been missed. Zero-point motion and the entropy of vibrations are left out.", "The remaining notes are on the crystal's structure and ground state.", "A real form can lie above another if it is made at high pressure or temperature. DFT can also misrank two forms, as r²SCAN puts rutile above anatase, and hcp Co above bcc.", "r²SCAN can give a metal moments that are too large, or that the real one lacks, and can choose the wrong order.", "r²SCAN's large moments on Mn made several metals' volumes over 5% too large in our tests."], "caution": "The crystal's structure or ground state is in some doubt; see the notes after the results.", "values": {"replaces": "Mn", "heat_of_solution_from_its_element_eV": 0.11, "chemical_potential_of_the_replaced_atom_for_that_heat_from_its_element_eV": -0.05, "heat_of_solution_at_saturation_eV": 0.16, "change_of_volume_Å3_per_solute_atom": 8.2, "solute_moment_μB": 0.3}, "structure": {"cell": {"a": 5.35, "c": 4.41}, "sites": [["Mn", "6h", 0.8339, 0.6678, 0.25], ["Ge", "2c", "1/3", "2/3", 0.25]], "relaxed_in": "r²SCAN", "starting_structure": "a calculated one from the Materials Project"}, "ground_state": {"method": "r²SCAN", "program": "dft", "energy_above_hull_meV_per_atom": 36, "magnetic_order": "ferrimagnetic"}, "notes_on_the_results": {"notes": ["Its heat of solution on Mn is 0.11 eV, counted from bcc Mo (space group Im-3m). That is for the growth of the host that favours the solute most, with a chemical potential, counted from the element at 0 K, of −0.05 eV for Mn, in equilibrium with solid Mn₅Ge₂ from the Materials Project. It would be 0.28 eV on Mn and 1.05 eV on Ge, in the growth that favours each. At saturation the heat on Mn is 0.16 eV, with chemical potentials, counted from the elements at 0 K, of −0.05 eV for Mo and −0.05 eV for Mn, in equilibrium with solid Mo₃Ge from the Materials Project. The higher that is, the less dissolves. The host lies 36 meV per atom above its competing phases, which set the chemical potentials. Its own atoms' are on average that much higher, and one element's may be several times that, which would shift the heats.", "Relaxing moves the nearest atoms: 8 Mn by up to 0.10 Å outwards; 4 Ge by 0.01 Å outwards on average. By the cell's stress and the host's bulk modulus, each atom of Mo would swell the crystal by 8.2 Å³, or 60% of a mean atom's volume. For the fixed cell's strain, 0.01 eV has been taken off its energy there. The Mo has a moment of 0.26 μB, along the host's. It changes the crystal's net moment by −1.27 μB.", "The remaining notes are on the crystal's structure and ground state.", "Another structure of this formula, one from our own calculations in space group I4/mmm, lies 29 meV per atom below the crystal.", "A non-collinear magnetic order, of which none was calculated, is likely to be lower.", "In its magnetic order, a distortion strains the crystal by up to 0.6% and shifts atoms by up to 0.06 Å, which is averaged out in the structure that is given."]}, "run_times": {"this_property": ["Choice of a supercell: 2 s on 16 vCPUs (Intel Xeon).", "r²SCAN single point (8 atoms, 1,536 k-points, spin-polarised): 42 s on 4 vCPUs (Intel Xeon 6975P-C).", "r²SCAN single point, 9 runs (spin-polarised): from 21 s (8 atoms, 1,536 k-points) to 9.7 min (64 atoms, 192 k-points) on 16 vCPUs (AMD EPYC), summing to 31 min.", "r²SCAN single point (64 atoms, 192 k-points, spin-polarised): 6.2 min on 32 vCPUs (AMD EPYC).", "r²SCAN relaxation in a fixed cell, 6 runs (64 atoms, 3×3×3 k-mesh, spin-polarised): from 2.7 min (4 steps) to 11 min (9 steps) on 16 vCPUs (AMD EPYC), summing to 28 min.", "r²SCAN single point (64 atoms, 3×3×3 k-mesh, spin-polarised): 7.7 min on 16 vCPUs (AMD EPYC).", "Together these used 21 vCPU-hours.", "Its runs, timed or not, include those on the perfect crystal, but not any shared ones behind its elements' energies and its competing phases."]}}